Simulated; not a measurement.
{"material": "amorphous SiO₂/largely crystalline HfO₂ with an oxide layer of 75% Sc and 25% Ag", "family": "dipole layers between amorphous silica and largely crystalline hafnia", "design": {"dopant": "Sc", "codopant": "Ag", "share": 25}, "added_cations_1e14_per_cm2": {"Ag": 1.81, "Sc": 5.44}, "method": "Learned potentials made this structure. NEP89 quenched the two films, and PET-MAD relaxed them, and then, with every mass set to 25 u, melted the middle of the stack at 5000 K, held it at 3200 K for 4.5 ps, cooled it to 1400 K in 9 ps and then to 100 K, and relaxed it. r²SCAN at 500 eV (PAW, Γ point, dipole correction) then relaxed it for up to 12 steps, towards 0.12 eV/Å. Atoms tagged 0 stayed where the potentials put them, and those tagged 2 moved as one body. The undoped stacks' and crystalline oxides' values were calculated beforehand in the DFT code, with the same PAW files. A threshold shift is the vacuum step of a blank, which is the same stack with a layer of HfO₂, less this stack's.", "check_against_measurements": "This method missed its check: for six elements, differences between mean shifts were 0.32 V off, where 0.25 was allowed and predicting no change gives 0.44. That supports a large change's direction, and not its size. The other quantities are unchecked. No measured shift was compared for Ag. Measured with Sc alone, in other stacks: −0.05 V for a whole film of its oxide, with fixed charge taken out (Adachi et al., ECS Transactions 11(4), 157, 2007).", "limits": "There is no silicon channel, gate metal or fixed charge, and the layer was put at the interface by hand. The potentials have no explicit long-range electrostatics. PET-MAD's energies favour large dipoles more than r²SCAN's do, so it probably exaggerates differences between layers. The slab's free faces can set its gap. The melt's height is fixed by an assumed volume for each oxide, which the added thickness mostly repeats.", "note": "This is one small glass. Its step scatters from glass to glass by 0.6 to 1.2 V, depending on the layer, so only the mean of many is a prediction. A state's shares are as the DFT code divides it among the atoms, and another division would give other shares.", "zero_of_the_shifts": "The blank only adds HfO₂ to HfO₂, which should shift nothing, yet its vacuum step lies 0.26 ± 0.05 V from that of the stack with no layer, for an unknown cause. So the zero of these shifts is unsure by about that much, and those from the blank were mostly more negative than the measured ones.", "threshold_shift_of_all_cells_V": {"mean": -0.388, "standard_error": 0.074, "cells": 125, "mean_from_the_stack_with_no_layer": -0.122}, "r2SCAN": {"vacuum_step_hafnia_less_silica_eV": -1.227, "slab_gap_eV": 3.534, "highest_filled_state_shares": {"O": 0.47, "Si": 0.0, "Hf": 0.02, "Sc": 0.02, "Ag": 0.49}, "lowest_empty_state_shares": {"O": 0.45, "Si": 0.01, "Hf": 0.11, "Sc": 0.25, "Ag": 0.18}, "threshold_shift_V": -0.323, "largest_force_left_eV_per_angstrom": 0.064, "dopants": {"Ag": {"effective_coordination_number": 2.51, "oxygen_bond_angstrom": 2.221, "share_of_its_oxygens_on_Si": 0.2, "share_of_its_oxygens_on_Hf": 1.0}, "Sc": {"effective_coordination_number": 4.83, "oxygen_bond_angstrom": 2.062, "share_of_its_oxygens_on_Si": 0.24, "share_of_its_oxygens_on_Hf": 0.81}}, "Si_O_Si_bridges": 44, "oxygens_on_one_Si": 8, "O_O_bonds": 0}, "structure_from_the_learned_potentials": {"cell_angstrom": [10.5, 10.5, 29.0], "elements": "O O Si O O O O O O O Si O O O Si Si O O Si Si O O Si Si O O Si O Si Si O Si Si Si Si Si O Si Si O Si O Si O O O O O Si O O O O O O Si O O O O O O O Si O O Si O O O O O Hf O O Hf O O O O O Hf Hf Hf O Hf O O O O Hf O O O Hf O O Hf Hf O O O O O O O Hf O O O Hf Hf Hf O O O O O O O O Hf O O O Hf Hf Hf O Hf O Hf O O Hf O O O O Hf Hf Hf O O Sc O O O O Sc Sc O Ag Sc Ag Sc Sc O O O O O", "tags": "010111010010110100001001011111000111000000000101000011110111110111111000211212212211112222212211112211211212211121122121221121121222211211221221111111111111111111", "positions_angstrom": [[8.918, 8.432, 8.474], [3.521, 0.493, 12.343], [9.775, 1.052, 7.24], [5.638, 0.744, 11.116], [9.442, 8.138, 10.979], [7.638, 2.322, 10.681], [4.837, 8.443, 8.072], [9.57, 6.615, 13.235], [6.283, 1.078, 8.688], [0.777, 1.049, 6.653], [6.377, 7.893, 11.917], [5.702, 6.305, 5.644], [0.414, 0.381, 11.245], [4.738, 6.436, 10.027], [7.134, 6.383, 6.516], [10.317, 0.263, 12.761], [3.78, 4.45, 5.389], [2.109, 9.531, 5.528], [1.842, 8.138, 6.37], [5.511, 2.351, 8.042], [7.624, 8.35, 12.868], [2.535, 3.349, 7.342], [4.111, 5.93, 6.039], [7.975, 3.905, 10.502], [6.579, 3.515, 7.819], [10.178, 9.175, 13.236], [0.464, 1.463, 10.03], [4.558, 4.216, 11.818], [9.21, 8.048, 12.581], [8.331, 8.691, 9.933], [4.159, 5.885, 7.663], [8.142, 3.76, 7.542], [2.794, 3.078, 8.912], [1.857, 1.234, 15.001], [1.333, 3.881, 11.143], [9.871, 5.065, 12.781], [8.94, 2.442, 6.941], [2.239, 0.499, 6.226], [9.228, 8.556, 6.883], [8.087, 7.658, 6.114], [5.133, 6.892, 8.506], [8.111, 5.044, 6.516], [3.501, 2.99, 6.078], [4.367, 2.756, 9.111], [4.866, 2.257, 6.568], [0.084, 2.922, 10.642], [2.849, 6.98, 5.72], [6.603, 4.711, 10.353], [3.508, 9.333, 8.401], [3.264, 0.193, 7.507], [6.653, 6.576, 8.058], [2.259, 8.384, 7.938], [6.945, 7.947, 10.372], [0.692, 5.184, 11.833], [2.185, 3.015, 12.168], [4.419, 10.148, 11.335], [0.204, 7.961, 6.426], [2.237, 4.28, 9.834], [7.97, 10.248, 10.202], [5.937, 6.398, 12.301], [5.1, 8.869, 12.054], [8.864, 0.909, 12.901], [8.663, 4.085, 9.052], [6.942, 0.973, 10.169], [3.643, 9.736, 9.966], [8.672, 4.506, 11.831], [5.385, 5.396, 11.132], [1.951, 1.733, 9.397], [3.14, 2.163, 14.494], [9.102, 10.183, 6.631], [2.8, 1.732, 5.295], [9.939, 0.973, 8.86], [10.356, 8.08, 23.278], [6.809, 5.208, 18.094], [5.5, 2.104, 16.502], [6.855, 2.832, 23.28], [10.403, 5.653, 18.094], [1.608, 4.126, 23.652], [3.355, 1.357, 21.891], [1.672, 5.3, 20.04], [10.354, 9.332, 21.694], [3.355, 2.831, 23.278], [4.03, 2.455, 12.603], [10.371, 9.346, 19.58], [1.148, 7.945, 19.439], [6.655, 4.002, 19.705], [8.606, 1.687, 23.705], [3.355, 6.608, 21.893], [6.856, 6.607, 21.892], [8.604, 9.376, 23.652], [8.606, 5.495, 22.18], [8.575, 0.065, 20.009], [10.356, 6.61, 21.889], [1.604, 1.685, 23.703], [1.308, 1.452, 18.367], [8.561, 4.962, 19.998], [3.29, 1.902, 18.244], [10.442, 4.233, 19.576], [3.356, 8.081, 23.28], [5.105, 1.685, 23.704], [1.136, 2.078, 16.204], [8.583, 4.806, 16.407], [10.355, 1.358, 21.892], [7.144, 2.503, 18.42], [5.44, 10.422, 19.915], [5.106, 6.935, 23.704], [4.998, 6.224, 17.646], [6.854, 9.331, 21.696], [10.354, 4.082, 21.698], [6.386, 7.72, 18.285], [7.044, 9.189, 19.588], [8.466, 6.427, 17.808], [6.857, 8.08, 23.279], [8.794, 7.979, 19.209], [6.462, 10.215, 14.903], [5.101, 4.126, 23.653], [8.602, 4.127, 23.654], [8.374, 2.091, 15.87], [6.856, 1.358, 21.892], [8.168, 7.723, 16.31], [8.608, 6.935, 23.705], [5.105, 0.245, 22.179], [4.742, 10.108, 17.02], [1.493, 2.869, 19.775], [3.355, 4.081, 21.694], [3.335, 3.746, 19.598], [6.489, 8.874, 16.384], [1.604, 0.245, 22.177], [5.024, 5.258, 19.946], [5.105, 5.495, 22.18], [5.105, 9.375, 23.653], [8.604, 0.246, 22.179], [6.855, 4.08, 21.696], [1.383, 0.213, 19.958], [5.247, 1.208, 18.348], [1.603, 9.376, 23.65], [10.039, 2.731, 18.207], [7.167, 10.273, 17.806], [3.356, 9.33, 21.695], [10.356, 2.831, 23.28], [1.819, 6.59, 18.277], [1.604, 5.496, 22.18], [1.604, 6.935, 23.704], [1.674, 7.469, 16.459], [3.28, 8.671, 16.542], [5.692, 2.059, 13.765], [3.585, 7.579, 18.223], [10.333, 0.023, 17.866], [2.663, 10.426, 15.526], [9.898, 3.442, 15.868], [7.479, 1.275, 14.176], [4.949, 7.631, 16.012], [3.432, 3.931, 15.805], [4.703, 0.841, 15.255], [10.258, 7.789, 15.57], [6.819, 3.728, 16.519], [8.641, 1.182, 17.883], [5.067, 2.701, 19.826], [5.343, 4.95, 16.12], [0.804, 0.932, 13.846], [3.238, 4.952, 17.945], [10.104, 4.139, 14.066]]}, "structure_after_r2SCAN": {"cell_angstrom": [10.5, 10.5, 29.0], "elements": "O O Si O O O O O O O Si O O O Si Si O O Si Si O O Si Si O O Si O Si Si O Si Si Si Si Si O Si Si O Si O Si O O O O O Si O O O O O O Si O O O O O O O Si O O Si O O O O O Hf O O Hf O O O O O Hf Hf Hf O Hf O O O O Hf O O O Hf O O Hf Hf O O O O O O O Hf O O O Hf Hf Hf O O O O O O O O Hf O O O Hf Hf Hf O Hf O Hf O O Hf O O O O Hf Hf Hf O O Sc O O O O Sc Sc O Ag Sc Ag Sc Sc O O O O O", "tags": "010111010010110100001001011111000111000000000101000011110111110111111000211212212211112222212211112211211212211121122121221121121222211211221221111111111111111111", "positions_angstrom": [[8.918, 8.432, 8.474], [3.512, 0.612, 12.286], [9.775, 1.052, 7.24], [5.693, 0.692, 11.124], [9.422, 8.187, 10.99], [7.614, 2.353, 10.68], [4.837, 8.443, 8.072], [9.519, 6.71, 13.218], [6.283, 1.078, 8.688], [0.777, 1.049, 6.653], [6.34, 7.967, 11.913], [5.702, 6.305, 5.644], [0.353, 0.48, 11.286], [4.729, 6.48, 10.026], [7.134, 6.383, 6.516], [10.23, 0.39, 12.793], [3.78, 4.45, 5.389], [2.109, 9.531, 5.528], [1.842, 8.138, 6.37], [5.511, 2.351, 8.042], [7.58, 8.458, 12.858], [2.535, 3.349, 7.342], [4.111, 5.93, 6.039], [7.951, 3.934, 10.497], [6.579, 3.515, 7.819], [10.103, 9.298, 13.257], [0.441, 1.508, 10.031], [4.487, 4.314, 11.81], [9.168, 8.148, 12.589], [8.327, 8.731, 9.928], [4.159, 5.885, 7.663], [8.142, 3.76, 7.542], [2.794, 3.078, 8.912], [1.729, 1.492, 15.021], [1.27, 3.965, 11.09], [9.827, 5.171, 12.753], [8.94, 2.442, 6.941], [2.239, 0.499, 6.226], [9.228, 8.556, 6.883], [8.087, 7.658, 6.114], [5.133, 6.892, 8.506], [8.111, 5.044, 6.516], [3.501, 2.99, 6.078], [4.367, 2.756, 9.111], [4.866, 2.257, 6.568], [0.046, 2.99, 10.574], [2.849, 6.98, 5.72], [6.57, 4.728, 10.35], [3.508, 9.333, 8.401], [3.264, 0.193, 7.507], [6.653, 6.576, 8.058], [2.259, 8.384, 7.938], [6.909, 8.041, 10.367], [0.622, 5.275, 11.765], [2.08, 3.115, 12.161], [4.407, 10.193, 11.331], [0.204, 7.961, 6.426], [2.224, 4.306, 9.8], [8.028, 10.3, 10.174], [5.956, 6.45, 12.287], [5.021, 8.888, 12.079], [8.779, 1.036, 12.936], [8.663, 4.085, 9.052], [6.957, 0.985, 10.165], [3.638, 9.757, 9.962], [8.634, 4.556, 11.826], [5.374, 5.449, 11.132], [1.944, 1.748, 9.417], [3.027, 2.387, 14.487], [9.102, 10.183, 6.631], [2.8, 1.732, 5.295], [9.939, 0.973, 8.86], [10.22, 8.425, 23.296], [6.673, 5.516, 18.095], [5.366, 2.417, 16.53], [6.72, 3.177, 23.298], [10.284, 5.946, 18.096], [1.473, 4.47, 23.67], [3.22, 1.702, 21.908], [1.532, 5.64, 20.056], [10.218, 9.676, 21.712], [3.22, 3.176, 23.296], [3.919, 2.577, 12.602], [10.223, 9.68, 19.596], [0.993, 8.282, 19.408], [6.525, 4.336, 19.721], [8.47, 2.031, 23.722], [3.22, 6.953, 21.91], [6.721, 6.952, 21.91], [8.469, 9.72, 23.67], [8.47, 5.84, 22.197], [8.44, 0.4, 20.035], [10.221, 6.954, 21.906], [1.469, 2.029, 23.72], [1.182, 1.772, 18.39], [8.43, 5.314, 19.998], [3.158, 2.192, 18.273], [10.313, 4.558, 19.591], [3.22, 8.426, 23.297], [4.97, 2.03, 23.722], [1.005, 2.363, 16.198], [8.46, 5.103, 16.418], [10.22, 1.703, 21.91], [7.028, 2.822, 18.45], [5.31, 10.759, 19.944], [4.971, 7.28, 23.722], [4.858, 6.532, 17.662], [6.719, 9.675, 21.714], [10.219, 4.427, 21.716], [6.234, 8.036, 18.333], [6.909, 9.51, 19.617], [8.343, 6.716, 17.848], [6.722, 8.425, 23.297], [8.654, 8.309, 19.226], [6.376, 10.494, 14.958], [4.966, 4.471, 23.671], [8.467, 4.472, 23.672], [8.238, 2.393, 15.882], [6.72, 1.703, 21.91], [8.032, 8.013, 16.353], [8.472, 7.279, 23.722], [4.97, 0.59, 22.197], [4.628, 10.398, 17.045], [1.364, 3.208, 19.78], [3.22, 4.426, 21.712], [3.203, 4.074, 19.624], [6.357, 9.17, 16.443], [1.469, 0.59, 22.195], [4.898, 5.591, 19.973], [4.97, 5.84, 22.198], [4.969, 9.72, 23.67], [8.469, 0.591, 22.197], [6.72, 4.425, 21.714], [1.228, 0.558, 19.985], [5.119, 1.529, 18.38], [1.468, 9.72, 23.668], [9.906, 3.049, 18.22], [7.039, 10.586, 17.841], [3.22, 9.674, 21.713], [10.22, 3.176, 23.298], [1.688, 6.908, 18.288], [1.469, 5.84, 22.198], [1.469, 7.28, 23.722], [1.563, 7.739, 16.439], [3.164, 8.951, 16.53], [5.587, 2.264, 13.774], [3.444, 7.899, 18.23], [10.202, 0.34, 17.877], [2.54, 10.717, 15.599], [9.782, 3.733, 15.915], [7.389, 1.513, 14.181], [4.838, 7.924, 16.034], [3.285, 4.269, 15.715], [4.605, 1.12, 15.31], [10.111, 8.158, 15.73], [6.692, 4.038, 16.521], [8.502, 1.498, 17.882], [4.937, 3.045, 19.825], [5.195, 5.248, 16.142], [0.711, 1.082, 13.871], [3.11, 5.267, 17.972], [10.059, 4.281, 14.064]]}, "run_times": ["melt and quench of 2 cells with the learned potential PET-MAD, 64 runs (162 atoms): 1,986 to 4,595 s each on 4 vCPUs (AMD EPYC, Intel Xeon).", "r²SCAN relaxation, 125 runs (162 atoms): 136 to 668 s each on 16 vCPUs (AMD EPYC, Intel Xeon).", "HSE06 single point, 4 runs (162 atoms): 524 to 683 s each on 16 vCPUs (AMD EPYC)."]}